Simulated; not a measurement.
{"formula": "ZrGe2O6", "space_group": "C2/c", "property": "infrared spectrum", "method": {"name": "r²SCAN, from the harmonic vibrations at Γ and the Born charges", "program": "dft", "known_error": "In our tests of r²SCAN on 200 measured infrared and Raman lines of 41 crystals, half of the frequencies were within 1.6% and nine in ten within 7%, soft ones worst, but no intensity was compared with a measurement."}, "notes": ["By symmetry, the optical modes are 13Ag + 14Bg, seen in Raman spectra alone; and 12Au + 12Bu, seen in infrared spectra alone.", "The lines are at their harmonic, transverse frequencies. Stability away from Γ wasn't calculated. Intensities are areas, averaged over directions and for a mole of the formula as it's written. A relative one has the largest as 100, and is null where symmetry forbids the line. Brackets give the direction of the field that is absorbed. Only the main shares of the kinetic energy are given. A line with no motion named may still stretch bonds.", "The remaining notes are on the crystal's structure and ground state.", "The gap in r²SCAN is typically 20 to 30% too narrow, by our tests."], "caution": "Some of these results are doubtful; see the notes after them.", "structure": {"cell": {"a": 10.239, "b": 9.358, "c": 5.659, "beta": 109.38}, "sites": [["Zr", "4e", 0, 0.1094, 0.25], ["Ge", "8f", 0.2014, 0.4182, 0.2507], ["O", "8f", 0.1159, 0.0618, 0.6303], ["O", "8f", 0.1339, 0.492, 0.9538], ["O", "8f", 0.1455, 0.2426, 0.23]], "relaxed_in": "r²SCAN", "starting_structure": "a calculated one from the Alexandria database"}, "values": {"infrared_active_lines": 24, "strongest_line_cm-1": 674, "its_intensity_km_per_mol": 1476, "total_intensity_km_per_mol": 7785, "highest_polar_longitudinal_frequency_cm-1": 990, "lines": [{"frequency_cm-1": 57, "symmetry": "Bu (⊥ b)", "relative_intensity": 0, "raman_active": false, "kinetic_energy": "O 85%"}, {"frequency_cm-1": 58, "symmetry": "Bg", "relative_intensity": null, "raman_active": true, "kinetic_energy": "Ge 59%, O 38%"}, {"frequency_cm-1": 81, "symmetry": "Ag", "relative_intensity": null, "raman_active": true, "kinetic_energy": "O 72%, Ge 28%"}, {"frequency_cm-1": 102, "symmetry": "Ag", "relative_intensity": null, "raman_active": true, "kinetic_energy": "O 52%, Ge 48%"}, {"frequency_cm-1": 131, "symmetry": "Bg", "relative_intensity": null, "raman_active": true, "kinetic_energy": "Zr 61%, O 24%"}, {"frequency_cm-1": 138, "symmetry": "Ag", "relative_intensity": null, "raman_active": true, "kinetic_energy": "Ge 56%, O 28%, Zr 16%"}, {"frequency_cm-1": 139, "symmetry": "Au (∥ b)", "relative_intensity": 3, "raman_active": false, "kinetic_energy": "Ge 36%, O 35%, Zr 29%"}, {"frequency_cm-1": 155, "symmetry": "Bu (⊥ b)", "relative_intensity": 3, "raman_active": false, "kinetic_energy": "Ge 39%, Zr 37%, O 24%"}, {"frequency_cm-1": 164, "symmetry": "Ag", "relative_intensity": null, "raman_active": true, "kinetic_energy": "Zr 42%, Ge 34%, O 24%"}, {"frequency_cm-1": 181, "symmetry": "Bu (⊥ b)", "relative_intensity": 3, "raman_active": false, "kinetic_energy": "O 44%, Zr 29%, Ge 27%"}, {"frequency_cm-1": 183, "symmetry": "Bg", "relative_intensity": null, "raman_active": true, "kinetic_energy": "Zr 44%, Ge 40%, O 17%"}, {"frequency_cm-1": 195, "symmetry": "Au (∥ b)", "relative_intensity": 0, "raman_active": false, "kinetic_energy": "O 83%, Ge 17%"}, {"frequency_cm-1": 204, "symmetry": "Bu (⊥ b)", "relative_intensity": 16, "raman_active": false, "kinetic_energy": "O 73%, Ge 25%"}, {"frequency_cm-1": 209, "symmetry": "Bg", "relative_intensity": null, "raman_active": true, "kinetic_energy": "O 68%, Ge 28%"}, {"frequency_cm-1": 228, "symmetry": "Au (∥ b)", "relative_intensity": 2, "raman_active": false, "kinetic_energy": "O 75%, Ge 19%"}, {"frequency_cm-1": 234, "symmetry": "Bg", "relative_intensity": null, "raman_active": true, "kinetic_energy": "O 79%"}, {"frequency_cm-1": 251, "symmetry": "Bg", "relative_intensity": null, "raman_active": true, "kinetic_energy": "O 80%"}, {"frequency_cm-1": 260, "symmetry": "Au (∥ b)", "relative_intensity": 1, "raman_active": false, "kinetic_energy": "O 50%, Ge 50%"}, {"frequency_cm-1": 261, "symmetry": "Bu (⊥ b)", "relative_intensity": 9, "raman_active": false, "kinetic_energy": "O 90%"}, {"frequency_cm-1": 285, "symmetry": "Ag", "relative_intensity": null, "raman_active": true, "kinetic_energy": "O 89%"}, {"frequency_cm-1": 294, "symmetry": "Ag", "relative_intensity": null, "raman_active": true, "kinetic_energy": "O 66%, Ge 25%"}, {"frequency_cm-1": 296, "symmetry": "Bg", "relative_intensity": null, "raman_active": true, "kinetic_energy": "O 70%, Zr 16%"}, {"frequency_cm-1": 310, "symmetry": "Au (∥ b)", "relative_intensity": 19, "raman_active": false, "kinetic_energy": "O 74%, Ge 25%"}, {"frequency_cm-1": 311, "symmetry": "Ag", "relative_intensity": null, "raman_active": true, "kinetic_energy": "O 76%"}, {"frequency_cm-1": 322, "symmetry": "Bu (⊥ b)", "relative_intensity": 18, "raman_active": false, "kinetic_energy": "O 68%, Zr 24%"}, {"frequency_cm-1": 359, "symmetry": "Bg", "relative_intensity": null, "raman_active": true, "kinetic_energy": "O 50%, Zr 29%, Ge 21%"}, {"frequency_cm-1": 360, "symmetry": "Au (∥ b)", "relative_intensity": 20, "raman_active": false, "kinetic_energy": "O 56%, Zr 29%, Ge 16%"}, {"frequency_cm-1": 388, "symmetry": "Au (∥ b)", "relative_intensity": 0, "raman_active": false, "kinetic_energy": "O 79%, Ge 16%"}, {"frequency_cm-1": 394, "symmetry": "Bu (⊥ b)", "relative_intensity": 58, "raman_active": false, "kinetic_energy": "O 64%, Zr 23%"}, {"frequency_cm-1": 400, "symmetry": "Ag", "relative_intensity": null, "raman_active": true, "kinetic_energy": "O 60%, Ge 24%, Zr 16%"}, {"frequency_cm-1": 431, "symmetry": "Bg", "relative_intensity": null, "raman_active": true, "kinetic_energy": "O 66%, Ge 21%"}, {"frequency_cm-1": 466, "symmetry": "Bu (⊥ b)", "relative_intensity": 29, "raman_active": false, "kinetic_energy": "O 60%, Ge 28%"}, {"frequency_cm-1": 470, "symmetry": "Ag", "relative_intensity": null, "raman_active": true, "kinetic_energy": "O 88%"}, {"frequency_cm-1": 488, "symmetry": "Bg", "relative_intensity": null, "raman_active": true, "kinetic_energy": "O 85%"}, {"frequency_cm-1": 491, "symmetry": "Bu (⊥ b)", "relative_intensity": 16, "raman_active": false, "kinetic_energy": "O 64%, Ge 28%"}, {"frequency_cm-1": 521, "symmetry": "Au (∥ b)", "relative_intensity": 45, "raman_active": false, "kinetic_energy": "O 87%"}, {"frequency_cm-1": 528, "symmetry": "Au (∥ b)", "relative_intensity": 4, "raman_active": false, "kinetic_energy": "O 56%, Ge 44%"}, {"frequency_cm-1": 531, "symmetry": "Bg", "relative_intensity": null, "raman_active": true, "kinetic_energy": "Ge 52%, O 48%"}, {"frequency_cm-1": 531, "symmetry": "Ag", "relative_intensity": null, "raman_active": true, "kinetic_energy": "O 73%, Ge 27%"}, {"frequency_cm-1": 674, "symmetry": "Bu (⊥ b)", "relative_intensity": 100, "raman_active": false, "kinetic_energy": "O 88%", "motion": "stretches Ge–O"}, {"frequency_cm-1": 681, "symmetry": "Au (∥ b)", "relative_intensity": 0, "raman_active": false, "kinetic_energy": "O 88%", "motion": "stretches Ge–O"}, {"frequency_cm-1": 722, "symmetry": "Bg", "relative_intensity": null, "raman_active": true, "kinetic_energy": "O 90%", "motion": "stretches Ge–O"}, {"frequency_cm-1": 749, "symmetry": "Ag", "relative_intensity": null, "raman_active": true, "kinetic_energy": "O 89%", "motion": "stretches Ge–O"}, {"frequency_cm-1": 801, "symmetry": "Bg", "relative_intensity": null, "raman_active": true, "kinetic_energy": "O 90%", "motion": "stretches Ge–O"}, {"frequency_cm-1": 854, "symmetry": "Bu (⊥ b)", "relative_intensity": 25, "raman_active": false, "kinetic_energy": "O 93%", "motion": "stretches Ge–O"}, {"frequency_cm-1": 863, "symmetry": "Au (∥ b)", "relative_intensity": 90, "raman_active": false, "kinetic_energy": "O 92%", "motion": "stretches Ge–O"}, {"frequency_cm-1": 875, "symmetry": "Bu (⊥ b)", "relative_intensity": 64, "raman_active": false, "kinetic_energy": "O 89%", "motion": "stretches Ge–O"}, {"frequency_cm-1": 880, "symmetry": "Ag", "relative_intensity": null, "raman_active": true, "kinetic_energy": "O 89%", "motion": "stretches Ge–O"}, {"frequency_cm-1": 912, "symmetry": "Ag", "relative_intensity": null, "raman_active": true, "kinetic_energy": "O 94%", "motion": "stretches Ge–O"}, {"frequency_cm-1": 972, "symmetry": "Au (∥ b)", "relative_intensity": 2, "raman_active": false, "kinetic_energy": "O 97%", "motion": "stretches Ge–O"}, {"frequency_cm-1": 975, "symmetry": "Bg", "relative_intensity": null, "raman_active": true, "kinetic_energy": "O 96%", "motion": "stretches Ge–O"}]}, "ground_state": {"method": "r²SCAN", "program": "dft", "energy_above_hull_meV_per_atom": 69, "magnetic_order": "none"}, "notes_on_the_results": {"notes": ["The second strongest line, at 863 cm⁻¹, is 90% as strong as the strongest, so a small error could make them change places.", "The Born charges, as means over directions and each element's atoms, are 4.97 for Zr, 3.67 for Ge and −2.05 for O."]}, "run_times": {"this_property": ["r²SCAN DFPT Γ-point phonons, permittivity and Born charges with their ground state (18 atoms, 36 k-points, 36-point k-mesh for the density and further k-points of its own for the field's response): 51 s on 16 vCPUs (AMD EPYC)."]}}